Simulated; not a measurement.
{"step": "COH* → CO* + H*", "face": "C49-TiSi₂(021)", "about": "Part of a network of reactions for the thermal atomic layer deposition of TiSi2 on itself. The slab was cut from the crystal at rev-vdW-DF2's lattice (a = 3.537, b = 13.585, c = 3.572 Å), and is 8.6 Å thick, with its lowest 56% of atoms held and Si outermost. In rev-vdW-DF2 it had the lowest surface energy, by only 0.1%, of 34 endings of 9 low-index faces that aren't polar, each in its smallest cell, at chemical potentials midway between those of the film's equilibria with its two neighbouring solids. In rev-vdW-DF2's tests of this slab with Cl, CO and an adatom, a finer k-mesh than the energies' moved an energy of adsorption by up to 0.010 eV (0.7%), a wider cell (where the site was the same) by 0.01 eV (0.8%), and more held layers by 0.04 eV (3.3%), where the percentages are of those energies' mean size. By rev-vdW-DF2's static energies this ending would take up more Si even at the film's Si-poor limit, so a lone fragment here binds to a face that would probably be partly covered. The solid TiSi2 of a cycle's reactions is the usual form, against which this one's static energy is -0.015 eV an atom in rev-vdW-DF2. The film is taken to be this form of the crystal, though it may grow in another, or be amorphous.", "method": "Plane-wave PAW DFT in our DFT code. rev-vdW-DF2 made the structures and vibrations, from starts that learned potentials proposed, and r²SCAN+rVV10, optB88-vdW and RPBE are single points on those structures. optB88-vdW is close kin to rev-vdW-DF2, so their agreement shows little, and RPBE has no dispersion, so it binds large fragments too weakly. A star marks what is adsorbed. Each fragment is alone in its cell on a clean face, where a film that grows is crowded and rough. Energies are electronic, with no zero-point energy unless they say so. The slab is Ti30Si60, with its lowest 50 atoms held, in a cell of 1.36 nm² by 25 Å, with a dipole correction. Its k-mesh is 2×2 shifted for structures and 3×3 for energies, which are extrapolated from a Gaussian smearing of 0.2 eV. Each energy had a search for lower electronic states. rev-vdW-DF2's also tested for a magnet, and the other methods have spin only where it found one. Wavenumbers are with the slab held still, so by the reduced mass the stretch of a bond to one of its atoms is too low, by up to about half where that atom is much the lighter. Reactants and products are each at their lowest found, and apart, from runs that aren't among those timed here. Atoms count as bonded within 1.22 times the sum of their covalent radii plus 0.1 Å, and hollows of different stacking aren't told apart.", "search": "The learned potential PET-MAD began 18 scans and 40 guesses with the bonds half made, and refined the lowest, which it also tried at 24 other places. Another learned potential climbed from 32 copies of the lowest tops. DFT tried 1 of the lowest paths, and a lower one may exist. Moves between sites and conformers are taken to be faster than the step. One calculator jumped between all these structures, which is the likely cause of any warning on its trajectory's energy.", "known_errors": ["Against 15 barriers of small molecules on Ru, Rh, Ir and NiAl, derived from measurements (three are those of functionals that match molecular beams, one of them RPBE), the mean absolute error was 0.41 eV (46% of the mean size) in rev-vdW-DF2, 0.50 (55%) in r²SCAN+rVV10, 0.35 (39%) in optB88-vdW and 0.16 (18%) in RPBE. On average rev-vdW-DF2 put the 7 from the gas 0.56 eV (77%) too low, the 5 splittings on the surface 0.29 eV (31%) too low and the 3 recombinations 0.28 eV (22%) too high. In rev-vdW-DF2, 29 differences between them of over 0.2 eV (0.87 on average) were 58% off, and 86% had the right sign. So rev-vdW-DF2 missed our pass mark (0.2 eV and 25%, with differences under 50% off and 85% right in sign). RPBE met it. Trends between faces are barely tested. No measured case had a halogen, a precursor or a large ligand, or was on Mo or a silicide.", "A random 162 steps were searched again on PET-MAD alone, about three times as hard and from another seed. In rev-vdW-DF2 its top was over 0.1 eV lower (about 14% of a typical barrier) in 24, and that much higher in 11. Only 10 of the lower ones were converged saddles that lead to the products, and those were at most 0.5 eV lower.", "As a test of the program alone, VASP made r²SCAN+rVV10 single points on the same structures for 1099 steps of smaller fragments without spin. Its barriers differed from our DFT code's by a mean 0.004 eV (0.6% of their mean size), and by at most 0.03."], "outcome": "The top is a saddle that was converged on DFT's forces, with a negative curvature along its mode. DFT relaxations from its two sides gave the structures before and after it. Those could stop at 0.05 eV/Å, so either may be a shelf and no true minimum.", "top_above_the_reactants_eV": {"rev-vdW-DF2": 0.63, "r²SCAN+rVV10": 0.8, "optB88-vdW": 0.65, "RPBE": 0.81, "range": "0.18 eV, 25% of their mean size (0.17 eV without RPBE)"}, "reaction_energy_eV": {"rev-vdW-DF2": -0.68, "r²SCAN+rVV10": -0.62, "optB88-vdW": -0.73, "RPBE": -0.72, "range": "0.11 eV, 16% of their mean size (0.11 eV without RPBE)", "signs": "agree"}, "rates": {"about": "By transition-state theory, at kT/h over the highest in free energy of the top and the two sides, with no tunnelling, diffusion or count of equivalent paths. Where two fragments meet, a constant is per site, and is to be multiplied by both coverages. The adsorbate's atoms vibrate harmonically on a rigid slab, with imaginary modes and those under 50 cm⁻¹ raised to that, which understates the entropy of what is loosely bound.", "°C": [200, 300, 400], "forward": {"rev-vdW-DF2_zero_point_change_to_the_top_eV": -0.17, "rev-vdW-DF2_prefactor_over_the_top_at_300_°C_per_s": "1.6e+12", "log10_rate_constant_per_s": {"rev-vdW-DF2": [7.3, 8.1, 8.8], "r²SCAN+rVV10": [5.5, 6.7, 7.5], "optB88-vdW": [7.0, 7.9, 8.6], "RPBE": [5.3, 6.6, 7.4], "range": [2.0, 1.5, 1.4], "range_without_RPBE": [1.8, 1.4, 1.3]}}, "backward": {"rev-vdW-DF2_zero_point_change_to_the_top_eV": -0.07, "rev-vdW-DF2_prefactor_over_the_top_at_300_°C_per_s": "1.0e+12", "log10_rate_constant_per_s": {"rev-vdW-DF2": [-1.2, 1.2, 2.8], "r²SCAN+rVV10": [-2.3, 0.2, 2.0], "optB88-vdW": [-1.9, 0.5, 2.2], "RPBE": [-3.5, -0.8, 1.1], "range": [2.3, 2.0, 1.7], "range_without_RPBE": [1.1, 1.0, 0.8]}}}, "in_rev-vdW-DF2": {"apart": {"COH*": "C to 2 Si and 2 Ti", "CO*": "C to 1 Ti", "H*": "H to 1 Si"}, "along_the_path": {"before": {"eV_against_the_top_on_the_structures_mesh": -0.2, "parting_O2–H3_Å": 1.0, "bonded": "C to 1 Si and 2 Ti; O to 1 Ti"}, "top": {"eV_against_the_top_on_the_structures_mesh": 0.0, "parting_O2–H3_Å": 1.25, "bonded": "C to 1 Si and 2 Ti; O to 1 Ti; H to 1 Si"}, "after": {"eV_against_the_top_on_the_structures_mesh": -0.73, "parting_O2–H3_Å": 2.38, "bonded": "C to 1 Si and 2 Ti; O to 1 Ti; H to 1 Si"}}, "at_the_top": {"bonds_to_the_slab_Å": {"C1–Si(s)": [1.93], "C1–Ti(s)": [2.09, 2.3], "O2–Ti(s)": [2.37], "H3–Si(s)": [1.77]}, "own_bonds_Å": {"C1–O2": 1.31, "O2–H3": 1.25}, "bader_charge_e": -1.32, "bader_charges_e": {"C1": -0.43, "O2": -1.05, "H3": 0.17}, "work_function_eV": {"clean": 4.95, "with_it": 4.99}, "d_band_centre_of_the_bonded_atoms_when_clean_eV": 1.01, "largest_move_of_a_slab_atom_Å": 0.33, "wavenumbers_cm-1": "1216i 184 281 356 408 457 790 1103 1270", "structure_Å": "C1 0.00 0.00 0.45; O2 -1.05 0.27 1.19; H3 -2.08 -0.35 0.84; Ti(s) 1.07 -1.12 -0.95; Ti(s) -1.39 1.13 -0.99; Si(s) 1.21 1.45 0.09; Si(s) -3.27 -0.91 -0.33"}}, "run_times": ["a search for a fragment's poses with the learned potential PET-MAD (93 atoms): 241 s on 16 vCPUs (Intel Xeon).", "a search for a step's saddles with the learned potential PET-MAD (93 atoms): 562 s on 16 vCPUs (Intel Xeon).", "rev-vdW-DF2 search for a saddle and its ends in our DFT code, with the learned potential PET-MAD choosing the steps (93 atoms): 349 s on 16 vCPUs (Intel Xeon).", "rev-vdW-DF2 relaxation of a slab in our DFT code (90 atoms): 52 s on 16 vCPUs (Intel Xeon).", "rev-vdW-DF2 single point on a slab in our DFT code, with a search for lower electronic states, 3 runs (90 to 93 atoms): 31 to 283 s each on 16 vCPUs (AMD EPYC, Intel Xeon).", "r²SCAN+rVV10 single point on a slab in our DFT code, with a search for lower electronic states, 2 runs (90 to 93 atoms): 119 to 382 s each on 16 vCPUs (AMD EPYC).", "optB88-vdW single point on a slab in our DFT code, with a search for lower electronic states, 2 runs (90 to 93 atoms): 33 to 77 s each on 16 vCPUs (AMD EPYC, Intel Xeon).", "RPBE single point on a slab in our DFT code, with a search for lower electronic states, 2 runs (90 to 93 atoms): 43 to 44 s each on 16 vCPUs (AMD EPYC).", "searches for saddles and their ends with a learned potential, and not DFT (93 atoms): 17 s on one shared H100.", "rev-vdW-DF2 force constants of an adsorbate by finite differences in our DFT code (93 atoms): 823 s on 16 vCPUs (Intel Xeon)."]}